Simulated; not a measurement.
{"formula": "Hf3Zr3FeSn2", "space_group": "P-62m", "property": "Bader charges", "method": {"name": "r²SCAN, with Bader's analysis of the density", "program": "our DFT code", "known_error": "In our tests on over 100 crystals, our DFT code's and VASP's mean charges of an element differed by 0.01 e in the median, and by about 0.3 e at most, in perchlorates, where our DFT code's match a calculation with all the electrons."}, "notes": ["A Bader charge is not an oxidation state: in a salt it's usually smaller, and in an alloy it also counts how the atoms share the space.", "Our own script averages the atoms' charges, and gives any maximum of the density on a bond between two like atoms of a non-metal or metalloid to those atoms.", "Electrons between the atoms, as in an electride, count as an atom's unless the density has a maximum there.", "The values leave out spin–orbit coupling.", "The remaining notes are on the crystal's structure and ground state.", "r²SCAN puts the magnetic metals Cr, Fe and Co too low in energy beside many of their compounds, so one that has been made can seem unstable, most of all where that element is among its competing phases.", "r²SCAN can give a metal moments that are too large, or that the real one lacks, and can choose the wrong order."], "caution": "The crystal's structure or ground state is in some doubt; see the notes after the results.", "structure": {"cell": {"a": 7.998, "c": 3.428}, "sites": [["Hf", "3f", 0.3878, 0, 0], ["Zr", "3g", 0.7542, 0, 0.5], ["Fe", "1a", 0, 0, 0], ["Sn", "2d", "1/3", "2/3", 0.5]], "relaxed_in": "r²SCAN", "starting_structure": "a calculated one from the Open Quantum Materials Database"}, "values": {"mean_charges_e": {"Hf": 0.79, "Zr": 1.0, "Fe": -2.05, "Sn": -1.67}, "mean_basin_volumes_Å3": {"Hf": 19.3, "Zr": 17.3, "Fe": 21.5, "Sn": 29.2}}, "ground_state": {"method": "r²SCAN", "program": "our DFT code", "energy_above_hull_meV_per_atom": 92, "magnetic_order": "ferromagnetic", "kind_of_order_is_decided_in_this_method": false}, "notes_on_the_results": {"notes": ["The remaining notes are on the crystal's structure and ground state.", "The magnetic order is undecided, since the lowest states are too close to rank with confidence."]}, "run_times": {"this_property": ["Our DFT code, r²SCAN single point with Bader charges (9 atoms, 540 k-points, spin-polarised): 7.2 min on 4 vCPUs (Intel Xeon)."]}}